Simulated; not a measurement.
{"formula": "V", "space_group": "Pmma", "property": "Raman spectrum", "method": {"name": "harmonic modes at Γ, from force constants by perturbation theory in r²SCAN", "program": "The DFT code, with our own scripts for the modes and their symmetries", "known_error": "In our tests on 8 metals, half of 23 measured Raman lines were met within 2.1%, but three were 13 to 15% off; none of those crystals had an imaginary mode at Γ."}, "notes": ["The lines' areas aren't calculated.", "The k-points can move a metal's low modes far: in our tests a denser mesh raised one by half in one metal, and made a large imaginary one real in another."], "caution": "Some of these results are doubtful; see the notes after them.", "values": {"lines_allowed_by_symmetry": 3, "strongest_line_cm-1": null, "strongest_line_percent_of_area": null, "strongest_line_efficiency_1e-9_per_cm_per_sr": null, "total_efficiency_1e-9_per_cm_per_sr": null, "lines": [{"frequency_cm-1": 88, "symmetry": "Ag"}, {"frequency_cm-1": 223, "symmetry": "B3g"}, {"frequency_cm-1": 273, "symmetry": "B2g"}], "optical_modes_by_where_symmetry_allows_them": {"Raman": "Ag + B2g + B3g", "infrared": "2B1u + B2u + 2B3u", "neither Raman nor infrared": "Au"}}, "structure": {"cell": {"a": 4.898, "b": 4.458, "c": 2.451}, "sites": [["V", "2a", 0, 0, 0], ["V", "2f", 0.25, 0.5, 0.4379]], "relaxed_in": "r²SCAN", "starting_structure": "a calculated one from the Alexandria database"}, "ground_state": {"method": "r²SCAN", "program": "dft", "energy_above_hull_meV_per_atom": 74, "magnetic_order": "none"}, "notes_on_the_results": {"notes": ["In r²SCAN the crystal has no gap, so any laser would be in resonance.", "An imaginary frequency means that in r²SCAN the crystal would distort along that vibration. Moving the atoms along the vibration at 74i cm⁻¹ would lower the space group to Pmc2_1.", "An imaginary mode, B3u at 74i cm⁻¹, isn't Raman-active, and so isn't among the lines.", "Its harmonic spectrum, by frozen waves, has a mode of 72i cm⁻¹ at Γ, so the crystal may distort at 0 K, and all of this is for the undistorted structure.", "The remaining notes are on the crystal's structure and ground state.", "The crystal's relaxation began in space group Pbcm with 8 atoms in the primitive cell, and ended within 0.03 Å of the higher symmetry of space group Pmma.", "The crystal lies 74 meV per atom above another structure of this formula, a measured one (COD 4302557) in space group Im-3m."]}, "run_times": {"this_property": ["r²SCAN DFPT Γ-point phonons with their ground state (4 atoms, 3,740 k-points): 7.5 min on 16 vCPUs (Intel Xeon)."]}}